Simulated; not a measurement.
{"formula": "NaSr2InCl6", "space_group": "R3", "property": "effective masses", "method": {"name": "r²SCAN+rVV10 without spin–orbit coupling or phonons, as the bare bands' conductivity masses, averaged over each edge's carriers at 300 K", "program": "The DFT code and BoltzTraP2 26.3.1", "known_error": "We have no test on bands as narrow as its holes', whose masses depend strongly on the functional, and whose real carriers often hop as small polarons, while in our tests the electrons' masses of 12 semiconductors were 8% off HSE06's."}, "notes": ["A carrier's mass is the harmonic mean over directions.", "The distance to the next band is the least at one k-point, among the states within 0.1 eV of the edge.", "Spin–orbit coupling on its heavy atoms can change the masses markedly.", "Coordinates of k are in the reciprocal axes of the conventional cell.", "The remaining notes are on the crystal's structure and ground state.", "The gap of a halide in r²SCAN+rVV10 is typically 25 to 35% too narrow, by our tests."], "values": {"electron_mass_mₑ": 1.2, "electron_masses_by_direction_mₑ": {"in the ab plane": 1.3, "along c": 0.97}, "electron_density_of_states_mass_mₑ": 1.1, "effective_density_of_conduction_states_at_300_K_per_cm3": 3e+19, "conduction_bottom_at": "zone-boundary point k = (0, 0, 1.5)", "distance_to_the_next_conduction_band_eV": 1.15, "hole_mass_mₑ": 5.8, "hole_masses_by_direction_mₑ": {"in the ab plane": 14, "along c": 2.7}, "hole_density_of_states_mass_mₑ": 9.2, "effective_density_of_valence_states_at_300_K_per_cm3": 7e+20, "valence_top_at": "near k = (0.04, 0.14, 1.5)", "distance_to_the_next_valence_band_eV": 1.69}, "structure": {"cell": {"a": 7.439, "c": 19.196}, "sites": [["Na", "3a", 0, 0, 0], ["Sr", "3a", 0, 0, 0.2051], ["Sr", "3a", 0, 0, 0.6949], ["In", "3a", 0, 0, 0.4821], ["Cl", "9b", 0.0197, 0.3568, 0.2703], ["Cl", "9b", 0.0735, 0.7102, 0.7683]], "relaxed_in": "r²SCAN+rVV10", "starting_structure": "a calculated one from the Alexandria database"}, "ground_state": {"method": "r²SCAN+rVV10", "program": "dft", "energy_above_hull_meV_per_atom": 82, "magnetic_order": "none"}, "notes_on_the_results": {"notes": ["The valence band comes within 0.02 eV of its top at the zone-boundary point k = (0, 0, 1.5) too."]}, "run_times": {"this_property": ["r²SCAN+rVV10 single point with band energies, 2 runs (10 atoms, 3×3×3 k-mesh): 13 s (bands at 1 k-point) and 24 s (bands at 40 k-points) on 4 vCPUs (Intel Xeon).", "r²SCAN+rVV10 single point with band energies, 4 runs (10 atoms, 3×3×3 k-mesh): from 10 s to 24 s (both of those: bands at 320 k-points) on 16 vCPUs, summing to 62 s.", "BoltzTraP2, band interpolation and Boltzmann transport (10 atoms, 2 bands, 261 irreducible k-points): 3 s on 4 vCPUs (AMD EPYC).", "Together these used 19 vCPU-minutes."]}}